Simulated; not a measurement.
{"formula": "CsFeInH6", "space_group": "P312", "property": "spin–orbit splittings at the band edges", "method": {"name": "r²SCAN with spin–orbit coupling", "program": "dft", "known_error": "In our tests on 11 semiconductors with no atom heavier than tellurium, r²SCAN's split-off energies were typically 5% under the measured ones (in Carrier and Wei, arXiv:cond-mat/0403409), while its gaps are usually too narrow, and its spin splittings have had only one test against measurement (Sakano et al., arXiv:1205.3005)."}, "notes": ["The bands, and so the gap, were made self-consistent with spin–orbit coupling, with no atom moved.", "The remaining notes are on the crystal's structure and ground state.", "The gap in r²SCAN is typically 20 to 30% too narrow, by our tests.", "r²SCAN puts the magnetic metals Cr, Fe and Co too low in energy beside many of their compounds, so this crystal's energy above the hull may be too high."], "caution": "Some of these results are doubtful; see the notes after them.", "structure": {"cell": {"a": 4.571, "c": 6.612}, "sites": [["Cs", "1a", 0, 0, 0], ["Fe", "1d", "1/3", "2/3", 0.5], ["In", "1f", "2/3", "1/3", 0.5], ["H", "6l", 0.0875, 0.3872, 0.3482]], "relaxed_in": "r²SCAN", "starting_structure": "a calculated one from the Alexandria database"}, "values": {"r²SCAN_gap_without_the_coupling_eV": 1.7, "r²SCAN_gap_with_the_coupling_eV": 1.67, "valence_top_at": "K", "conduction_bottom_at": "L", "valence_spin_splitting_meV": 81, "conduction_spin_splitting_meV": 0, "conduction_spin_splitting_coefficient_α_eV_Å": 0.07}, "ground_state": {"method": "r²SCAN", "program": "dft", "energy_above_hull_meV_per_atom": 45, "magnetic_order": "none"}, "notes_on_the_results": {"notes": ["r²SCAN's gap with the coupling, 1.67 eV, is well under HSE06's with spin–orbit coupling, 2.96, which can make the spin splittings many times too large.", "Without the coupling, neither edge is a threefold level that lies clear of the other bands, so no split-off energy is given.", "Spins at the valence edge: the band's two branches lie 81 meV apart, with their spins along [0 0 1]. The edge is a valley away from the k-points at which time reversal makes them meet, so it has no linear coefficient. Of such points the band comes nearest to the edge at L, 107 meV lower, near which its branches part by 2αk, with α of 0.16 eV Å roughly along [0 3 −1] and next to nothing across it.", "Spins at the conduction edge: the band's two branches lie within 1 meV of each other. Near L they part by 2αk, with a linear coefficient α of 0.07 eV Å roughly along [0 1 0] and under 0.05 across it. The spins mix Rashba's pattern with a radial one. Their component along any one axis makes up at most 74% of their squared length, with each direction of k weighted by its splitting squared. Rashba's pattern makes up 68% of the spins' squared length, with the same weights."]}, "run_times": {"this_property": ["r²SCAN+SOC single point with band energies (9 atoms, 81 k-points, with a search for the band edges over many further k-points): 10 s on 16 vCPUs (Intel Xeon)."]}}